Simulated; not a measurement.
{"formula": "PtAl2", "space_group": "Fm-3m", "property": "surface energy and work function", "of": {"face": "(1 1 1)", "termination": "Al, with Pt at 0.85 Å beneath it as cut"}, "method": {"name": "r²SCAN on a slab", "program": "dft", "known_error": "In our r²SCAN tests, work functions were 0.2 eV too low on average and up to 0.7 (37 faces of 16 crystals), and five elements' mean surface energies within 21% of measurement; compounds' are untested."}, "notes": ["The surface stress is rough: in our test on one face of a metal, it went from 0.8 to 1.9 N/m with the mesh and the thickness.", "The cut breaks 19.9 Al–Al (2.95 Å) and 13.3 Pt–Al (2.56 Å) bonds per nm², for the two new faces together.", "The slab is bare and stoichiometric. A learned potential (PET-OMat) chose its cut and starting positions, from which r²SCAN relaxed it. A reconstruction may have been missed, and no other thickness was tried.", "The values leave out spin–orbit coupling."], "caution": "Some of these results are doubtful; see the notes after them.", "values": {"surface_energy_J_per_m2": 1.29, "work_function_eV": 4.19, "tensile_surface_stress_averaged_over_directions_N_per_m": -1.4, "outer_atoms_move_out_from_slab_middle_A": {"Al": -0.29}}, "structure": {"cell": {"a": 5.904}, "sites": [["Pt", "4a", 0, 0, 0], ["Al", "8c", 0.25, 0.25, 0.25]], "relaxed_in": "r²SCAN", "starting_structure": "a measured one from the Crystallography Open Database", "slab": {"atoms": 15, "thickness_A": 17.0, "surface_cell": {"a": 4.17, "b": 4.17, "gamma": 120.0}}}, "ground_state": {"method": "r²SCAN", "program": "dft", "energy_above_hull_meV_per_atom": 0, "magnetic_order": "none"}, "notes_on_the_results": {"notes": ["The final run, on a finer mesh than the relaxation's, leaves forces of up to 0.11 eV/Å, so the moves are rough."]}, "run_times": {"this_property": ["The learned potential PET-OMat, first guess at the structure, which DFT may not use (3 atoms): 9 s on 4 vCPUs (AMD EPYC).", "The learned potential PET-OMat, screening and relaxations of candidate slabs, 3 runs (at most 112 atoms): from 26 s (1 face) to 93 s (7 faces) on 16 vCPUs (AMD EPYC), summing to 2.5 min.", "r²SCAN relaxation in a fixed cell, 5 runs (cell with vacuum): from 16 s (15 atoms, 81 k-points, 3 steps) to 3.3 min (42 atoms, 36 k-points, 5 steps) on 16 vCPUs (AMD EPYC), summing to 6.2 min.", "r²SCAN single point, 4 runs: from 20 s (3 atoms, 3,380 k-points) to 58 s (6 atoms, 2,200 k-points) on 4 vCPUs (Intel Xeon), summing to 2.4 min.", "r²SCAN single point, 5 runs: from 19 s (21 atoms, 130 k-points, cell with vacuum) to 55 s (42 atoms, 65 k-points, cell with vacuum) on 16 vCPUs, summing to 3.3 min.", "Together these used 3.4 vCPU-hours.", "These runs were for 5 cuts of its faces together."]}}